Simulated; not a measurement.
{"formula": "As2S3", "space_group": "R-3m", "property": "electronic permittivity and Born charges", "method": {"name": "HSE06 perturbation theory, with the ions held, on the structure from r²SCAN+rVV10", "program": "dft", "known_error": "In our tests of HSE06 on 19 crystals without moments, the electronic permittivity was typically 2% from the measured one, and at worst 35% too low."}, "notes": ["The indices and the reflectance, at normal incidence, hold well below the gap and above the vibrations, and the polarisability is by Clausius and Mossotti's relation. A single permittivity is a mean over directions, and the single index and the reflectance follow from the mean electronic permittivity. The principal indices are listed lowest first, and the birefringence is their spread.", "Tensors have x along a and y in the plane of a and b, and a Born tensor is that of the atom at its site's listed position, with a row for each direction of the field. An element's sites are numbered in the structure's order."], "caution": "Some of these results are doubtful; see the notes after them.", "values": {"electronic_permittivity": 17.6, "refractive_index": 4.19, "principal_refractive_indices": [2.967, 4.685, 4.685], "birefringence": 1.718, "reflectance_below_the_gap": 0.378, "electronic_polarisability_Å3_per_formula_unit": 20.6, "electronic_permittivity_tensor": [[22.0, 0, 0], [0, 22.0, 0], [0, 0, 8.8]], "born_charges_e": [{"site": "As", "mean": 5.95, "tensor": [[7.95, 0, 0], [0, 7.95, 0], [0, 0, 1.96]]}, {"site": "S1", "mean": -4.44, "tensor": [[-5.47, 0, 0], [0, -5.47, 0], [0, 0, -2.39]]}, {"site": "S2", "mean": -3.73, "tensor": [[-5.22, 0, 0], [0, -5.22, 0], [0, 0, -0.76]]}]}, "measured": ["Measured on As2S3 (phase not stated): electronic permittivity 7.5.", "Measured on As2S3 (P21/c): electronic permittivity 7.5.", "Measured on As2S3 (amorphous): refractive index 2.4356 (at 1600 nm, 298 K).", "Measured on As2S3 (amorphous): refractive index 2.4 (infrared).", "Measured on As2S3 (amorphous): refractive index 2.41 (infrared).", "Measured on As2S3 (orpiment, P21/c): size of the birefringence 0.62 (at 589 nm).", "Measured on As2S3 (orpiment, P21/c): size of the birefringence 0.6 (at 589 nm)."], "structure": {"cell": {"a": 3.609, "c": 27.071}, "sites": [["As", "6c", 0, 0, 0.3955], ["S", "3a", 0, 0, 0], ["S", "6c", 0, 0, 0.2211]], "relaxed_in": "r²SCAN+rVV10", "starting_structure": "a calculated one from the Open Quantum Materials Database"}, "ground_state": {"method": "r²SCAN+rVV10", "program": "dft", "energy_above_hull_meV_per_atom": 100, "magnetic_order": "none"}, "notes_on_the_results": {"notes": ["Where the gap without exact exchange is narrow or closed, as it is here, HSE06's electronic permittivity can be far off.", "The structure's stability wasn't tested in HSE06. In r²SCAN+rVV10 a vibration at Γ is imaginary, at 45i cm⁻¹.", "The remaining notes are on the crystal's structure and ground state.", "The crystal lies 100 meV per atom above another structure of this formula, a measured one (COD 9008211) in space group P2_1/c.", "At its size, the gap in r²SCAN+rVV10 is typically 20 to 40% too narrow, by our tests, and can be under half the real one."]}, "run_times": {"this_property": ["HSE06 single point (5 atoms, 100 k-points): 6 s on 16 vCPUs (Intel Xeon).", "HSE06 DFPT permittivity and Born charges with their ground state (5 atoms, 100 k-points, further k-points of its own for the field's response): 37 s on 16 vCPUs (Intel Xeon).", "Together these used 11 vCPU-minutes."]}}